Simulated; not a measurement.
{"formula": "Ce6Pd6P17", "space_group": "I-43m", "property": "magnetic moments under pressure", "method": {"name": "r²SCAN, from cells of slightly less and more volume with the shape and atoms relaxed, at 0 K", "program": "dft", "known_error": "In our tests of r²SCAN on three strongly magnetic metals, the net moment's fall with pressure was within 12% of the measured one in two of them, but three times too small in YFe₂, and in 29 crystals whose d ln m/d ln V was 1 or more, another meta-GGA found no magnetic order in half, and typically differed by a factor of two in the rest."}, "notes": ["The remaining notes are on the crystal's structure and ground state.", "r²SCAN leaves the 4f electron of trivalent Ce at the Fermi level, which can make an insulator a metal. A partly filled 4f shell has several states in r²SCAN, and a calculation can end in one that is up to 0.1 eV per atom above the lowest.", "r²SCAN can give a metal moments that are too large, or that the real one lacks, and can choose the wrong order."], "caution": "Some of these results are doubtful; see the notes after them.", "values": {"log_moment_slope_with_log_volume": 0.14, "hydrostatic_bulk_modulus_GPa": 94.5}, "structure": {"cell": {"a": 10.404}, "sites": [["Ce", "12e", 0.2846, 0, 0], ["Pd", "12d", 0.25, 0.5, 0], ["P", "2a", 0, 0, 0], ["P", "8c", 0.2178, 0.2178, 0.2178], ["P", "24g", 0.2104, 0.2104, 0.4293]], "relaxed_in": "r²SCAN", "starting_structure": "a measured one from the Crystallography Open Database"}, "ground_state": {"method": "r²SCAN", "program": "dft", "energy_above_hull_meV_per_atom": 36, "magnetic_order": "ferromagnetic", "kind_of_order_is_decided_in_this_method": false}, "notes_on_the_results": {"notes": ["With 2% less and more volume (steps of 0.02 in ln V), and the shape and atoms relaxed, in the same magnetic order, the pressure changes by +1.95 and −1.83 GPa, which is a bulk modulus of 94.5 GPa.", "The integral of the spin density's size, which is 0.24 μB per atom, changes by −0.27% when squeezed and by +0.30% when stretched, so d ln m/d ln V is 0.14. The net moment changes by +0.014 and −0.007 μB per formula unit.", "Its elastic constants didn't settle whether the structure is mechanically stable, and these results are for it with its symmetry kept.", "The remaining notes are on the crystal's structure and ground state.", "The magnetic order is undecided, since the lowest states are too close to rank with confidence."]}, "run_times": {"this_property": ["r²SCAN relaxation in a fixed cell, 4 runs (58 atoms, 96 k-points, spin-polarised): from 89 min (3 steps) to 3.2 h (7 steps) on 16 vCPUs (AMD EPYC), summing to 9.9 h.", "r²SCAN relaxation in a fixed cell, 3 runs (58 atoms, 96 k-points, spin-polarised): from 2.9 h (6 steps) to 4.4 h (5 steps) on 32 vCPUs, summing to 10 h.", "r²SCAN relaxation in a fixed cell, stopped by an error (58 atoms, 96 k-points, spin-polarised): 78 min on 16 vCPUs (AMD EPYC).", "r²SCAN relaxation in a fixed cell, with its SCF unconverged, 2 runs (58 atoms, 96 k-points, spin-polarised): 75 to 84 min each on 16 vCPUs (AMD EPYC).", "Together these used 556 vCPU-hours."]}}